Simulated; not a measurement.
{"formula": "SrMn3(P2O7)2", "space_group": "P2_1/c", "property": "Bader charges", "method": {"name": "r²SCAN+U (U = 1.7 eV on Mn), with Bader's analysis of the density", "program": "our DFT code", "known_error": "In our tests on over 100 crystals, our DFT code's and VASP's mean charges of an element differed by 0.01 e in the median, and by about 0.3 e at most, in perchlorates, where our DFT code's match a calculation with all the electrons."}, "notes": ["Sites are numbered by element in the order of the structure's list, and are given only where an element's atoms differ by 0.05 e or more.", "A Bader charge is not an oxidation state: in a salt it's usually smaller, and in an alloy it also counts how the atoms share the space.", "Our own script averages the atoms' charges, and gives any maximum of the density on a bond between two like atoms of a non-metal or metalloid to those atoms.", "The remaining notes are on the crystal's structure and ground state.", "In our tests on oxides of divalent Mn or Ni, the gap in r²SCAN with a U was mostly too narrow, by up to 1.8 eV.", "r²SCAN+U can choose the wrong magnetic order, or give one to a crystal that really has none."], "caution": "The crystal's structure or ground state is in some doubt; see the notes after the results.", "structure": {"cell": {"a": 7.69, "b": 7.819, "c": 9.662, "beta": 111.68}, "sites": [["Sr", "2a", 0, 0, 0], ["Mn", "2b", 0.5, 0, 0], ["Mn", "4e", 0.3078, 0.1201, 0.4668], ["P", "4e", 0.106, 0.061, 0.7044], ["P", "4e", 0.3803, 0.7044, 0.1925], ["O", "4e", 0.0889, 0.5212, 0.8], ["O", "4e", 0.1213, 0.1833, 0.5884], ["O", "4e", 0.1819, 0.6227, 0.1776], ["O", "4e", 0.2298, 0.117, 0.864], ["O", "4e", 0.3309, 0.8735, 0.1113], ["O", "4e", 0.4666, 0.5815, 0.1132], ["O", "4e", 0.4907, 0.7143, 0.359]], "relaxed_in": "r²SCAN+U (U = 1.7 eV on Mn)", "starting_structure": "a measured one from the Crystallography Open Database"}, "values": {"mean_charges_e": {"Sr": 1.73, "Mn": 1.61, "P": 3.87, "O": -1.58}, "charges_of_unlike_sites_e": {"O1": -1.56, "O2": -1.57, "O3": -1.63, "O4": -1.58, "O5": -1.57, "O6": -1.56, "O7": -1.56}, "mean_basin_volumes_Å3": {"Sr": 17.5, "Mn": 10.1, "P": 2.8, "O": 15.0}}, "ground_state": {"method": "r²SCAN+U", "program": "our DFT code", "energy_above_hull_meV_per_atom": 0, "magnetic_order": "ferrimagnetic", "kind_of_order_is_decided_in_this_method": false}, "notes_on_the_results": {"notes": ["The remaining notes are on the crystal's structure and ground state.", "The magnetic order is undecided, since the lowest states are too close to rank with confidence.", "The gap depends on the order: in r²SCAN+U and on the same k-points, another state, with opposed spins and no net moment, has a gap that is 0.10 eV wider."]}, "run_times": {"this_property": ["Our DFT code, r²SCAN+U single point with Bader charges (44 atoms, 72 k-points, spin-polarised): 83 s on 16 vCPUs (AMD EPYC)."]}}